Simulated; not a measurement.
{"formula": "Li8NbO6", "space_group": "P-1", "property": "Raman spectrum", "method": {"name": "harmonic modes at Γ, from force constants by displacements in r²SCAN", "program": "The DFT code, with our own scripts for the modes and their symmetries", "known_error": "In our tests on 11 magnets with a gap, ten of them with a U, half of 62 measured Raman lines were met within 1.2%, and nine in ten within 3.8%."}, "notes": ["Only a few kinds of bond are examined in naming a mode's motion, so it may also stretch others.", "Scattering by magnons is left out.", "The remaining notes are on the crystal's structure and ground state.", "r²SCAN can choose the wrong magnetic order, or give one to a crystal that really has none."], "caution": "The crystal's structure or ground state is in some doubt; see the notes after the results.", "structure": {"cell": {"a": 5.331, "b": 5.453, "c": 5.923, "alpha": 91.2, "beta": 115.75, "gamma": 119.01}, "sites": [["Li", "2i", 0.1286, 0.2356, 0.6372], ["Li", "2i", 0.2632, 0.4962, 0.3672], ["Li", "2i", 0.2994, 0.6317, 0.9748], ["Li", "2i", 0.4115, 0.8973, 0.646], ["Nb", "1a", 0, 0, 0], ["O", "2i", 0.1297, 0.9055, 0.7539], ["O", "2i", 0.1565, 0.7626, 0.2436], ["O", "2i", 0.4812, 0.391, 0.2404]], "relaxed_in": "r²SCAN", "starting_structure": "a calculated one from the Open Quantum Materials Database"}, "values": {"lines_allowed_by_symmetry": 21, "strongest_line_cm-1": null, "strongest_line_percent_of_area": null, "strongest_line_efficiency_1e-9_per_cm_per_sr": null, "total_efficiency_1e-9_per_cm_per_sr": null, "lines": [{"frequency_cm-1": 188, "symmetry": "Ag", "kinetic_energy_and_motion": "Li 75%, O 25%"}, {"frequency_cm-1": 201, "symmetry": "Ag", "kinetic_energy_and_motion": "O 66%, Li 34%"}, {"frequency_cm-1": 219, "symmetry": "Ag", "kinetic_energy_and_motion": "O 58%, Li 42%"}, {"frequency_cm-1": 265, "symmetry": "Ag", "kinetic_energy_and_motion": "Li 54%, O 46%"}, {"frequency_cm-1": 301, "symmetry": "Ag", "kinetic_energy_and_motion": "Li 56%, O 44%; stretches Li–O"}, {"frequency_cm-1": 355, "symmetry": "Ag", "kinetic_energy_and_motion": "O 65%, Li 35%"}, {"frequency_cm-1": 382, "symmetry": "Ag", "kinetic_energy_and_motion": "Li 72%, O 28%"}, {"frequency_cm-1": 394, "symmetry": "Ag", "kinetic_energy_and_motion": "Li 58%, O 42%"}, {"frequency_cm-1": 401, "symmetry": "Ag", "kinetic_energy_and_motion": "O 68%, Li 32%"}, {"frequency_cm-1": 417, "symmetry": "Ag", "kinetic_energy_and_motion": "O 74%, Li 26%"}, {"frequency_cm-1": 424, "symmetry": "Ag", "kinetic_energy_and_motion": "Li 55%, O 45%"}, {"frequency_cm-1": 455, "symmetry": "Ag", "kinetic_energy_and_motion": "Li 57%, O 43%"}, {"frequency_cm-1": 471, "symmetry": "Ag", "kinetic_energy_and_motion": "Li 63%, O 37%; stretches Li–O"}, {"frequency_cm-1": 490, "symmetry": "Ag", "kinetic_energy_and_motion": "O 58%, Li 42%"}, {"frequency_cm-1": 533, "symmetry": "Ag", "kinetic_energy_and_motion": "Li 71%, O 29%; stretches Li–O"}, {"frequency_cm-1": 545, "symmetry": "Ag", "kinetic_energy_and_motion": "Li 78%, O 22%"}, {"frequency_cm-1": 553, "symmetry": "Ag", "kinetic_energy_and_motion": "Li 54%, O 46%"}, {"frequency_cm-1": 614, "symmetry": "Ag", "kinetic_energy_and_motion": "Li 96%; stretches Li–O"}, {"frequency_cm-1": 623, "symmetry": "Ag", "kinetic_energy_and_motion": "Li 97%; stretches Li–O"}, {"frequency_cm-1": 653, "symmetry": "Ag", "kinetic_energy_and_motion": "Li 90%; stretches Li–O"}, {"frequency_cm-1": 687, "symmetry": "Ag", "kinetic_energy_and_motion": "O 87%"}], "optical_modes_by_where_symmetry_allows_them": {"Raman": "21Ag", "infrared": "21Au"}}, "ground_state": {"method": "r²SCAN", "program": "dft", "energy_above_hull_meV_per_atom": 57, "magnetic_order": "antiferromagnetic"}, "notes_on_the_results": {"notes": ["The lines' areas aren't calculated. The DFT code gives a magnet's only in a GGA, and in PBEsol without a U this one has no gap, or almost none.", "A separate calculation of its harmonic spectrum, by frozen waves, found no imaginary mode at its own wavevectors.", "The remaining notes are on the crystal's structure and ground state.", "The crystal's relaxation began in space group R-3 with 15 atoms in the primitive cell, and didn't keep that symmetry.", "Without a U, the gap in r²SCAN of a compound with moments on an open d shell can be several times too narrow."]}, "run_times": {"this_property": ["r²SCAN finite-difference Γ-point phonons with their ground state (30 atoms, 144 k-points, spin-polarised): 21 min on 16 vCPUs (Intel Xeon).", "PBEsol single point (30 atoms, 36 k-points, spin-polarised): 9 s on 16 vCPUs (Intel Xeon).", "Together these used 5.7 vCPU-hours."]}}